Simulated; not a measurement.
{"solid": "ZrSi2", "about": "A crystal that was calculated as a possible film or rival in conductors' atomic layer deposition. It may be unstable, or no solid at these temperatures. It was relaxed from a database's structure, with no shaking. No other forms were searched, so this needn't be the lowest or the usual one.", "method": "Plane-wave PAW DFT, with no Hubbard U or spin–orbit coupling. rev-vdW-DF2 made the structures, and the other functionals are single points on those. Each energy had a search for lower electronic states, and is extrapolated to no smearing. optB88-vdW is close kin to rev-vdW-DF2, so their agreement shows little, and RPBE has no dispersion, which leaves layered and molecular crystals strained or unbound. Every functional's thermal terms come from rev-vdW-DF2's harmonic phonons (by phonopy), at a fixed volume, with no electronic, magnetic or configurational entropy. Melting, sublimation and other changes of phase are ignored.", "lab_check": "Against 26 measured enthalpies of formation of silicides and aluminides, the mean absolute error was 0.032 eV an atom (5.9% of the mean size) in rev-vdW-DF2, 0.046 (8.6%) in r²SCAN+rVV10, 0.049 (9.1%) in optB88-vdW and 0.026 (4.8%) in RPBE. In rev-vdW-DF2, 226 differences between them of over 0.1 eV an atom (0.29 on average) were 15% off, and 100% had the right sign. So rev-vdW-DF2 met our pass mark (0.07 eV an atom and 15%, with differences under 50% off and 85% right in sign). Other solids weren't checked.", "formation_in_eV_an_atom": {"from": "solid Zr and solid Si", "static_energy": {"rev-vdW-DF2": -0.658, "r²SCAN+rVV10": -0.69, "optB88-vdW": -0.581, "RPBE": -0.632}, "agreement_on_that": "The methods agree on the sign, and range over 0.11 eV an atom, or 17% of their mean.", "enthalpy_at_298_K": {"rev-vdW-DF2": -0.661, "r²SCAN+rVV10": -0.692, "optB88-vdW": -0.584, "RPBE": -0.635}, "free_energy_at_200_°C": {"rev-vdW-DF2": -0.647, "r²SCAN+rVV10": -0.678, "optB88-vdW": -0.57, "RPBE": -0.621}, "free_energy_at_300_°C": {"rev-vdW-DF2": -0.644, "r²SCAN+rVV10": -0.676, "optB88-vdW": -0.567, "RPBE": -0.618}, "free_energy_at_400_°C": {"rev-vdW-DF2": -0.642, "r²SCAN+rVV10": -0.673, "optB88-vdW": -0.565, "RPBE": -0.616}}, "in_rev-vdW-DF2": {"space_group": "Cmcm (63)", "volume_in_Å³_an_atom": 16.74, "shortest_distances_in_Å": {"Si–Si": 2.419, "Si–Zr": 2.719}, "structure": {"cell": {"a_Å": 3.674, "b_Å": 3.698, "c_Å": 7.622, "alpha": 75.963, "beta": 90.0, "gamma": 90.0}, "fractional_positions": "Zr 0.7500 0.8945 0.2111; Zr 0.2500 0.1055 0.7889; Si 0.2500 0.4468 0.1064; Si 0.7500 0.5532 0.8936; Si 0.7500 0.2503 0.4995; Si 0.2500 0.7497 0.5005"}, "phonons": {"atoms_in_the_supercell": 30, "highest_in_cm⁻¹_with_no_LO–TO_splitting": 432, "zero_point_energy_in_eV_an_atom": 0.047, "entropy_at_298_K_in_J/K_a_mole_of_formula_units": 70.1}}, "run_times": ["rev-vdW-DF2 relaxation of a crystal (6 atoms): 20 s on 16 vCPUs (Intel Xeon).", "rev-vdW-DF2 single point, with a search for lower electronic states (6 atoms): 18 s on 16 vCPUs (AMD EPYC).", "r²SCAN+rVV10 single point, with a search for lower electronic states (6 atoms): 30 s on 16 vCPUs (AMD EPYC).", "optB88-vdW single point, with a search for lower electronic states (6 atoms): 29 s on 16 vCPUs (Intel Xeon).", "RPBE single point, with a search for lower electronic states (6 atoms): 47 s on 16 vCPUs (Intel Xeon).", "rev-vdW-DF2 forces for phonopy's finite displacements, in the DFT code (30 atoms): 289 s on 16 vCPUs (Intel Xeon)."]}